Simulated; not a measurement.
{"fragment": "CH4", "formula": "CH4", "face": "Ir(211)", "about": "Part of a network of reactions for the thermal atomic layer deposition of Ir on itself. The slab was cut from the crystal at rev-vdW-DF2's lattice (a = 3.859 Å), and is 8.5 Å thick, with its lowest 50% of atoms held. It has (111) terraces three atoms wide, between (100) steps. In rev-vdW-DF2's tests of this slab with Cl, CO and an adatom, a finer k-mesh than the energies' moved an energy of adsorption by up to 0.008 eV (0.4%), a wider cell (where the site was the same) by 0.009 eV (0.5%), and more held layers by 0.02 eV (1.2%), where the percentages are of those energies' mean size.", "method": "Plane-wave PAW DFT. rev-vdW-DF2 made the structures and vibrations, from starts that learned potentials proposed, and r²SCAN+rVV10, optB88-vdW and RPBE are single points on those structures. optB88-vdW is close kin to rev-vdW-DF2, so their agreement shows little, and RPBE has no dispersion, so it binds large fragments too weakly. A star marks what is adsorbed. Each fragment is alone in its cell on a clean face, where a film that grows is crowded and rough. Energies are electronic, with no zero-point energy unless they say so. The slab is Ir72, with its lowest 36 atoms held, in a cell of 1.09 nm² by 25 Å, with a dipole correction. Its k-mesh is 2×2 shifted for structures and 3×3 shifted for energies, which are extrapolated from a Gaussian smearing of 0.2 eV. Each energy had a search for lower electronic states. rev-vdW-DF2's also tested for a magnet, and the other methods have spin only where it found one. Free molecules and solids were relaxed in rev-vdW-DF2 too, in cells and meshes of their own, and each method has one cutoff for them and the slab. Atoms count as bonded within 1.22 times the sum of their covalent radii plus 0.1 Å, and hollows of different stacking aren't told apart. Wavenumbers are with the slab held still, so by the reduced mass the stretch of a bond to one of its atoms is too low, by up to about half where that atom is much the lighter.", "search": "The learned potential PET-MAD relaxed 32 starts, which were made by docking it at random sites. It then tried 16 changes to the lowest. Another learned potential relaxed 96 more starts. DFT relaxed 5 of the proposed structures.", "known_errors": ["Against 9 binding energies of H, O and small molecules on Ru, Rh and Ir, derived from measurements, the mean absolute error was 0.33 eV (29% of the mean size) in rev-vdW-DF2, 0.49 (43%) in r²SCAN+rVV10, 0.33 (29%) in optB88-vdW and 0.29 (25%) in RPBE. In rev-vdW-DF2, all of them were too strong. RPBE's error is mostly that of NH₃ and two alkanes, which it binds too weakly or not at all. In rev-vdW-DF2, 7 differences between them of over 0.2 eV (0.61 on average) were 25% off, and 100% had the right sign. So rev-vdW-DF2 missed our pass mark (0.2 eV and 25%, with differences under 50% off and 85% right in sign). Trends between faces are barely tested. No measured case had a halogen, a precursor or a large ligand, or was on Mo or a compound.", "A random 75 early fragments were searched again, about three times as hard and from another seed. In rev-vdW-DF2 that found a state over 0.1 eV lower (3% of a mean formation energy) in 6 of them, by at most 0.8 eV. The larger ones among them had had about 50 to 65 starts on PET-MAD, where later ones have 112."], "adsorption_energy_eV": {"reaction": "CH4(g) → CH4*", "rev-vdW-DF2": -0.22, "r²SCAN+rVV10": -0.36, "optB88-vdW": -0.22, "RPBE": 0.17, "range": "0.53 eV, 219% of their mean size (0.14 eV without RPBE)", "signs": "differ, but only by RPBE's"}, "desorption": {"about": "Whole, by detailed balance with an ideal gas, assuming that every collision sticks with no barrier, on 15 sites a nm². It may react sooner. The adsorbate's atoms vibrate harmonically on a rigid slab, with imaginary modes and those under 50 cm⁻¹ raised to that, which understates the entropy of what is loosely bound.", "°C": [200, 300, 400], "rev-vdW-DF2_zero_point_change_on_adsorbing_eV": 0.01, "free_energy_of_adsorption_at_10_Pa_eV": {"rev-vdW-DF2": [0.68, 0.86, 1.04], "r²SCAN+rVV10": [0.54, 0.72, 0.9], "optB88-vdW": [0.68, 0.86, 1.04]}, "log10_rate_constant_per_s": {"rev-vdW-DF2": [11.6, 11.9, 12.0], "r²SCAN+rVV10": [10.1, 10.6, 11.0], "optB88-vdW": [11.6, 11.9, 12.0], "range": [1.5, 1.3, 1.0]}, "unbound_at_this_structure_or_too_weakly_bound_for_a_rate_in": ["RPBE"]}, "in_rev-vdW-DF2": {"bonded": "no bond to the slab", "bonds_to_the_slab_Å": "none, and the nearest contact is 2.03 Å", "own_bonds_Å": {"C1–H2": 1.1, "C1–H3": 1.1, "C1–H4": 1.1, "C1–H5": 1.14}, "bader_charge_e": 0.07, "bader_charges_e": {"C1": -0.05, "H2": 0.05, "H3": 0.04, "H4": 0.04, "H5": -0.02}, "work_function_eV": {"clean": 5.53, "with_it": 5.02}, "largest_move_of_a_slab_atom_Å": 0.04, "wavenumbers_cm-1": "27 59 100 126 215 323 1147 1256 1334 1447 1495 2566 2957 3029 3076", "structure_Å": "C1 0.00 0.00 2.61; H2 0.58 0.69 1.97; H3 0.69 -0.59 3.22; H4 -0.71 0.57 3.21; H5 -0.63 -0.76 2.04"}, "run_times": ["a search for a fragment's poses with the learned potential PET-MAD (77 atoms): 119 s on 16 vCPUs (AMD EPYC).", "relaxations with a learned potential, and not DFT (77 atoms): 12 s on one shared H100.", "rev-vdW-DF2 relaxation of a slab, 6 runs (72 to 77 atoms): 37 to 268 s each on 16 vCPUs (AMD EPYC, Intel Xeon).", "rev-vdW-DF2 single point on a slab, with a search for lower electronic states, 3 runs (72 to 77 atoms): 23 to 960 s each on 16 vCPUs (AMD EPYC, Intel Xeon).", "r²SCAN+rVV10 single point on a slab, with a search for lower electronic states, 2 runs (72 to 77 atoms): 120 to 307 s each on 16 vCPUs (AMD EPYC, Intel Xeon).", "optB88-vdW single point on a slab, with a search for lower electronic states, 2 runs (72 to 77 atoms): 48 to 67 s each on 16 vCPUs (AMD EPYC).", "RPBE single point on a slab, with a search for lower electronic states, 2 runs (72 to 77 atoms): 37 to 55 s each on 16 vCPUs (AMD EPYC).", "rev-vdW-DF2 force constants of an adsorbate by finite differences in the DFT code (77 atoms): 787 s on 16 vCPUs (AMD EPYC)."]}